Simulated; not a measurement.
{"film": "TiSi2", "face": "C49-TiSi₂(021)", "precursor": "TiCpCl3", "co_reactants": ["SiH4", "H2"], "abbreviations": {"CpH": "cyclopentadiene, C5H6", "Cp": "cyclopentadienyl, C5H5"}, "about": "A calculated cycle of thermal atomic layer deposition (ALD), in growth on one face of the film itself, so it says nothing of nucleation on another material. Its values are calculated, and use a measurement only where they say so. The precursor and the process may never have been tried, and volatility wasn't calculated. * marks an adsorbed species, (g) a gas and (s) a solid. Formulas show which atoms are joined, and no multiple bonds.", "caveat": "In rev-vdW-DF2's tests of this slab with Cl, CO and an adatom, a finer k-mesh than the energies' moved an energy of adsorption by up to 0.010 eV (0.7%), a wider cell (where the site was the same) by 0.01 eV (0.8%), and more held layers by 0.04 eV (3.3%), where the percentages are of those energies' mean size. By rev-vdW-DF2's static energies this ending would take up more Si even at the film's Si-poor limit, so a lone fragment here binds to a face that would probably be partly covered. The solid TiSi2 of a cycle's reactions is the usual form, against which this one's static energy is -0.015 eV an atom in rev-vdW-DF2. The film is taken to be this form of the crystal, though it may grow in another, or be amorphous.", "series": ["Thermal ALD on C49-TiSi₂(021) with SiH4 and then H2, in which the metal's precursor changes", "Thermal ALD on C49-TiSi₂(021) from TiCpCl3, in which the co-reactant changes", "Thermal ALD from TiCpCl3 and SiH4 and then H2, in which the film or its face changes"], "conditions": "TiCpCl3 at 10 Pa for 2 s, then SiH4 at 100 Pa for 10 s, then H2 at 100 Pa for 10 s, each followed by 5 s in vacuum.", "method": {"slab": "The slab was cut from the crystal at rev-vdW-DF2's lattice (a = 3.537, b = 13.585, c = 3.572 Å), and is 8.6 Å thick, with its lowest 56% of atoms held and Si outermost. In rev-vdW-DF2 it had the lowest surface energy, by only 0.1%, of 34 endings of 9 low-index faces that aren't polar, each in its smallest cell, at chemical potentials midway between those of the film's equilibria with its two neighbouring solids.", "dft": "Plane-wave PAW DFT in our DFT code. Each adsorbed fragment and each step was calculated alone on a slab about 11 to 14 Å wide. Learned potentials proposed poses and paths, and rev-vdW-DF2 gave the structures and the adsorbates' harmonic vibrations. r²SCAN+rVV10, optB88-vdW and RPBE are single points on those. optB88-vdW is close kin to rev-vdW-DF2, so their agreement shows little. RPBE has no dispersion, and can leave a molecule unbound on those structures, which acts as a false barrier to its landing, so its kinetics means little for bulky precursors.", "network": "The steps were listed by rule: the loss of each ligand, the scissions of small fragments, chosen transfers of H and of ligands, and the ways to volatile products. A step outside that list may be faster. A metal complex or silane that any of our cycles doses is taken only in the pose in which it lands, even where a step makes it on the face. Some have a form that is lower by 0.2 to about 2 eV, so such a step can be far too slow. A larger ligand breaks down only by the one or two routes that a rough search with the learned potential PET-MAD found easiest, and takes H in one order. That choice matters: for one Ru precursor, adding other cycles' carbon fragments cut the growth 7 to 600 times, and the precursor's own deposition thousands of times.", "rates": "Harmonic transition-state theory, on the adsorbates' own modes less a saddle's lowest, with those under 50 cm⁻¹ raised to that, and ideal gases with their full entropy. There's no tunnelling, and equivalent paths count once. Diffusion and a molecule's landing in its adsorbed state are assumed to have no barrier. An atom joins or leaves a solid, with no barrier, as a bare adatom. On a flat face a lone one usually lies well above the solid, so the last ligand may leave more easily at a real step or island. A metal atom can also do so with one of the face's O, as at a kink, and in a further run with one halogen. Either can give etching, which may or may not be real. Where DFT's layers of a compound film's own elements, or of Al or Zn, gather into islands, atoms also pass straight between those and the solids, which can speed etching as well as growth, though a step's values are a lone adatom's. Other atoms first have to leave theirs.", "simulation": "Our own mean-field rate equations, with 15 sites a nm² and nothing fitted to measurements, ran from the clean face for up to 100 cycles. Residues can go on building up for thousands, so even a growth that isn't marked as still changing may later fall, or stop. By-products never return, one with a metal, Si or B but no C or H leaves no faster than its vapour pressure in that functional allows (where it isn't also a reactant, and the calculated solids and 100 Pa of O2 can make it up; RPBE's is often many powers of ten above the others', and can give false etching), and the face keeps its structure. In a cycle, residues stay on top and block the face, and a solid that their chemical potentials favour is only noted. The precursor was also run by itself, on the steps that all its cycles on this face share, and once more with its metal's carbides, nitrides, oxides and phosphides free to grow and one atomic layer of the film within reach. Any carbon of its own can also become graphite, with no barrier, in a third such run, and in no other. In those three its own O, and its N except on a nitride, are crowded as its other fragments are. No other solid has a surface of its own, so the model can miss the growth of an oxide that ends a real window. The cycles ended sooner only where they repeated exactly, or were very slow to integrate. Any others are marked as still changing if their deposit varied by over 5% plus 0.005 atoms a nm² in the last 30, unless they swing. A swing's mean can depend on the time steps. The metal and each calculated compound of the film's two elements can grow, with no barrier to nucleation or to mixing, though a bare metal atom reaches a compound only through its pure solid, and one atomic layer of the earlier film can react in each cycle, or in the whole of a reactant's run by itself. Many windows rest on that depth. Si or B that nothing takes up stays adsorbed, so its dose limits itself by assumption. Bare foreign adatoms that are under 1e-20 a site name no solid, unless the face also holds islands of them, or bare carbon chains.", "crowding": "A fragment's binding weakens as in DFT's layers of it, or of one with the same two or more atoms other than H, and steeply beyond the densest, which a small cell can make too sharp for a large ligand. Any other, and NH3, is raised by the layer's spreading pressure times its van der Waals footprint, and if it's volatile by at most its binding. Any attraction in DFT's layers is left out, unless single atoms gather into islands. A gas with a calculated vapour pressure counts as volatile above 1e-4 Pa, a sharp switch that can itself start or stop the growth. Only this cycle's own layers lend their curves, so another cycle on this face may crowd the same fragment differently. A molecule that may lie on top of the layer takes almost no room, so one that evaporates slowly can pile up past a layer. A metal complex's saddle is raised as its reactants are, and any other by the mean of its two sides. There are no hydrogen bonds between unlike species, so NH3 and H2O are hindered too much. In 5678 of our rev-vdW-DF2 calculations of a fragment or a saddle in a layer of another, made after this rule was chosen, the mean rise was 0.52 eV, and 0.80 eV by this rule, whose mean error was 0.50 eV (77% of the rises' mean size). 40% of those layers were of O, CO, Cl or F, and 75% on pure metals. A full layer can jam, since a step's products need their whole size in it, which can give a false lack of growth. Growth can be very sensitive to those sizes: making one residue 7% smaller cut one cycle's a hundredfold, and giving fragments that differ only in H their own sizes, in place of one, moved some onsets by over 200 K, in several functionals alike. The model also assumes that H crowds only H, that bare metal atoms crowd only each other, that a co-reactant's own O, N, halogen, Si, B, Al or Zn species crowd only each other (but for O beside a halide or oxide precursor), and that all the rest crowd each other. In DFT's layers those groups do crowd each other. The assumption stands in for a real layer's defects and for reactions on top of it, so the groups' amounts can add up to more than a real face holds. One further run has a single group. Where a layer was calculated in two cells, and its lone fragment binds more strongly in the wider one than in the narrower, that gain is left out, as is any smaller repulsion."}, "checks_against_measurements": ["This model missed our pass mark against published processes (70% of each outcome right, and temperatures within 50 K, better than guessing their median and 75% in order). So did an earlier version, whose cases guided its changes. It ran at its own doses, on flat faces, and is fitted to no case, but wasn't built blind to any. Growth counted, self-limited or not, at any temperature that the paper tried, unless one foreign solid stayed favoured. The figures are rev-vdW-DF2's. Its new cases are too few for a pass. Of 6 processes that grew the metal, it grew it in 3, but all of those are just old cases with one more dose. In 6 that grew an oxide or a nitride, it grew no metal, but nothing else either. For 7 precursors, its temperatures of decomposition were a mean 219 K from the published ones (42% of the absolute temperature; +162 K with its sign), or 120 K (23%; +40 K) if their carbon can become graphite, against 85 K for guessing their median. Many of the published ones are only upper bounds, and one is disputed. On the old cases, which are no test of the changes, it grew the metal in 19 of the 24 that did (RPBE in 4, and rev-vdW-DF2 in 2 if every adsorbate crowds every other), and wrongly in 3 of the 11 that didn't. It was off by 78 K (16%; +58 K) in 18 lowest reported temperatures of growth, against 47 K for guessing, and by 267 K (50%; +255 K) in 8 of decomposition, or 126 K (24%; +37 K) with graphite, against 86 K. Temperatures outside 50 to 650 °C count as those ends, and without graphite 9 of the 15 precursors didn't decompose below 650 °C. Most of the processes that grew the metal burn the ligands of Ru, Rh or Ir, and none confirms the model's growth from a chloride, or of a silicide or an aluminide.", "The model also missed our pass mark on published processes for Co, Cu, Ni, Pt, W and four nitrides, with no silicide or aluminide among them. They were listed beforehand, but the model was then changed after runs on closely related cycles, and a few weren't calculated. In rev-vdW-DF2 it grew the metal in 13 of 15 that did (7 if every adsorbate crowds every other, and 4 in RPBE), though two of those were only a Cu precursor's own decomposition. The count stayed at 13 until more of nitrogen's steps were added, which made it 14, but that came after these results had been seen, so the gain is no test. It grew the metal in just 2 of 12 more that had been set aside as poorer tests. It grew a conducting nitride in 2 of 10 that did, and only from 450 °C. Of 28 that gave an oxide, another nitride or nothing, it wrongly grew the conductor in 11 (4 with that crowding), and nothing in 14. With O₂ or O₃ as the only co-reactant, all 12 processes of Co, Cu, Ni and W really gave oxides, but it gave the metal in 7. It was off by a mean 122 K (23% of the absolute temperature; +89 K with its sign) in 11 lowest reported temperatures of growth, most of all on the nitrides, against 79 K for guessing their median. In 11 temperatures of decomposition, many only bounds and none on Cu or Ni, it was off by 264 K (51%; +264 K), or 135 K (26%; +84 K) with graphite, against 66 K. Those figures count as 650 °C the 2 that didn't grow below that, and the 7 that didn't decompose (1 with graphite).", "Against the tabulated enthalpies of 26 whole reactions of 12 precursors (halides, carbonyls and RuO₄), for each molecule of precursor, the mean absolute error was 1.57 eV (47% of the mean size) in rev-vdW-DF2, 1.59 (47%) in r²SCAN+rVV10, 1.94 (57%) in optB88-vdW and 1.76 (52%) in RPBE. Every one was too far uphill in every method, so the methods' spread doesn't show this error. VASP repeated three of them in all but RPBE, and was a further 0.05 to 0.36 eV uphill (2% to 13% of the error). In rev-vdW-DF2, 93 differences between them of over 0.3 eV (5.1 on average) were 15% off, and 95% had the right sign. So rev-vdW-DF2 missed our pass mark (0.5 eV and 15%). For 3 that burn two precursors' ligands, the mean absolute error was 5.53 eV (8.9% of the mean size) in rev-vdW-DF2, 4.46 (7.1%) in r²SCAN+rVV10, 5.67 (9.1%) in optB88-vdW and 4.88 (7.8%) in RPBE. So rev-vdW-DF2 missed our pass mark (the same).", "Against 15 barriers of small molecules on Ru, Rh, Ir and NiAl, derived from measurements (three are those of functionals that match molecular beams, one of them RPBE), the mean absolute error was 0.41 eV (46% of the mean size) in rev-vdW-DF2, 0.50 (55%) in r²SCAN+rVV10, 0.35 (39%) in optB88-vdW and 0.16 (18%) in RPBE. On average rev-vdW-DF2 put the 7 from the gas 0.56 eV (77%) too low, the 5 splittings on the surface 0.29 eV (31%) too low and the 3 recombinations 0.28 eV (22%) too high. In rev-vdW-DF2, 29 differences between them of over 0.2 eV (0.87 on average) were 58% off, and 86% had the right sign. So rev-vdW-DF2 missed our pass mark (0.2 eV and 25%, with differences under 50% off and 85% right in sign). RPBE met it. Trends between faces are barely tested. No measured case had a halogen, a precursor or a large ligand, or was on Mo or a silicide.", "Against 9 binding energies of H, O and small molecules on Ru, Rh and Ir, derived from measurements, the mean absolute error was 0.33 eV (29% of the mean size) in rev-vdW-DF2, 0.49 (43%) in r²SCAN+rVV10, 0.33 (29%) in optB88-vdW and 0.29 (25%) in RPBE. In rev-vdW-DF2, all of them were too strong. RPBE's error is mostly that of NH₃ and two alkanes, which it binds too weakly or not at all. In rev-vdW-DF2, 7 differences between them of over 0.2 eV (0.61 on average) were 25% off, and 100% had the right sign. So rev-vdW-DF2 missed our pass mark (0.2 eV and 25%, with differences under 50% off and 85% right in sign). Trends between faces are barely tested. No measured case had a halogen, a precursor or a large ligand, or was on Mo or a compound."], "this_network": {"fragments": 86, "steps": {"with a saddle": 111, "with no saddle on their lowest proposed path": 2, "with an estimated top": 5, "dropped, since a fragment of theirs falls apart by itself": 1}, "layers": 14}, "how_steps_are_given": "Each functional's list is the reaction energy and the barrier (electronic, in eV), and log10 of the rate constant per second at 200, 300 and 400 °C. All are for the bare face, and count from reactants that lie apart, so crowding changes them. A rate is the constant times each reactant's coverage, and a landing's is for one site at its dose's pressure. The bonds and the prefactor are rev-vdW-DF2's, and the prefactor goes with the electronic barrier at 300 °C. The lists of fastest steps rank only scissions, chosen transfers and desorption, and not additions or most other reverse steps, which may be faster.", "cycle": {"simulation": "rev-vdW-DF2's at 525 °C", "outcome": "self-limited growth, with solid SiC favoured", "its last cycle's balance for each Ti atom, to two figures, without traces but with side reactions, which an endless supply of gas can make huge": "1.1 TiCpCl3(g) + 3.5 SiH4(g) → TiSi2(s) + 1.5 SiCl2(g) + 0.42 C2H4(g) + 2.2 C2H2(g) + 6.5 H2(g)", "route": "One closed route along that cycle's net flows, for one unit of TiSi2. Others run beside it, so its net reaction needn't be the balance. On balance this route takes up no H2.", "net": {"reaction": "TiCpCl3(g) + 7/2 SiH4(g) → TiSi2(s) + 3/2 SiCl2(g) + 5/2 C2H2(g) + 7 H2(g)", "electronic energy, and free energy at 200, 300 and 400 °C with each gas at 1 bar, in eV": {"rev-vdW-DF2": [7.74, 3.12, 2.27, 1.4], "r²SCAN+rVV10": [8.8, 4.18, 3.33, 2.46], "optB88-vdW": [8.11, 3.49, 2.64, 1.77], "RPBE": [7.56, 2.94, 2.09, 1.22]}, "agreement": "The functionals agree on the sign at 300 °C, where they differ by up to 1.24 eV, or 48% of its mean size.", "by_other_methods": {"about": "Enthalpy at 298 K, partly from measurement. The gases and the solid's free atoms are in each method, in Gaussians, with rev-vdW-DF2's vibrations. The atoms condense by their elements' measured enthalpies of sublimation (CRC Handbook, 2000), and a compound forms from its elements in rev-vdW-DF2. It has no spin–orbit coupling, whose lowering of a heavy atom would put deposition further downhill. No rate or simulation uses it. Against the tabulated enthalpies of 12 reductions of gaseous halides and oxides by H₂, the mean absolute error was 0.46 eV (20% of the mean size) in ωB97M-V, 0.55 (23%) in ωB97M(2) and 0.35 (15%) in CCSD(T). So ωB97M-V missed our pass mark (0.5 eV and 15%). On the 26 reactions by which the slabs' methods were checked, the mean absolute error was 0.72 eV (21% of the mean size) in ωB97M-V, 0.85 (25%) in ωB97M(2) and 0.32 (9.4%) in CCSD(T). On the 3 that burn ligands, the mean absolute error was 1.68 eV (2.7% of the mean size) in ωB97M-V, 1.68 (2.7%) in ωB97M(2) and 0.32 (2.1%) in CCSD(T) (on the 1 that gave a value). No scored case had Rh or Ir.", "enthalpy_at_25_°C_eV": {"CCSD(T)": 6.84, "ωB97M-V": 6.49, "ωB97M(2)": 7.05}}}, "doses": [{"dose": "TiCpCl3", "sum": "TiCpCl3(g) + 7/2 Si* + C* → TiSi2(s) + 3/2 SiCl2(g) + CHCC* + 2 H2(g) + 3/2 C2*", "steps": [{"step": "TiCpCl3(g) → TiCpCl3*", "rev-vdW-DF2": [-0.49, 0.0, 3.7, 3.5, 3.0], "r²SCAN+rVV10": [-0.74, 0.0, 3.7, 3.7, 3.7], "optB88-vdW": [-0.54, 0.0, 3.7, 3.7, 3.4], "RPBE": [0.87, 0.87, -10.3, -8.5, -7.2]}, {"step": "TiCpCl3* → TiCpCl2* + Cl*", "note": "Its top is the highest of several saddles.", "rev-vdW-DF2": [-1.94, 0.15, 10.8, 11.1, 11.2], "r²SCAN+rVV10": [-1.85, 0.2, 10.2, 10.6, 10.8], "optB88-vdW": [-1.88, 0.16, 10.6, 10.9, 11.1], "RPBE": [-1.34, 0.19, 10.3, 10.7, 10.9], "bonds_at_the_saddle": "Ti–Cl 2.43 Å", "log10_prefactor": 12.3}, {"step": "TiCpCl2* → TiCpCl* + Cl*", "rev-vdW-DF2": [-0.1, 1.06, 2.2, 4.1, 5.5], "r²SCAN+rVV10": [-0.15, 1.01, 2.7, 4.6, 5.9], "optB88-vdW": [-0.02, 1.13, 1.4, 3.5, 4.9], "RPBE": [-0.1, 0.61, 7.0, 8.1, 8.9], "bonds_at_the_saddle": "Ti–Cl 3.03 Å", "log10_prefactor": 13.5}, {"step": "TiCpCl* → TiCl* + (Cp)*", "note": "Its top is the highest of several saddles.", "rev-vdW-DF2": [1.04, 1.42, -1.0, 1.6, 3.4], "r²SCAN+rVV10": [1.1, 1.43, -1.1, 1.6, 3.4], "optB88-vdW": [1.06, 1.45, -1.3, 1.4, 3.2], "RPBE": [0.79, 1.04, 3.2, 5.0, 6.3], "bonds_at_the_saddle": "Ti–C 3.35 Å", "log10_prefactor": 14.1}, {"step": "(Cp)* → cyclo[CCHCHCHCH]* + H*", "rev-vdW-DF2": [-0.24, 0.86, 5.6, 7.0, 7.9], "r²SCAN+rVV10": [0.94, 4.7, 6.2, 7.3], "optB88-vdW": [-0.09, 0.89, 5.3, 6.7, 7.7], "RPBE": [0.19, 0.8, 6.3, 7.5, 8.4], "bonds_at_the_saddle": "C–H 1.65 Å", "log10_prefactor": 14.5}, {"step": "cyclo[CCHCHCHCH]* → cyclo[CCCHCHCH]* + H*", "rev-vdW-DF2": [-0.4, 0.26, 11.3, 11.6, 11.8], "r²SCAN+rVV10": [-0.45, 0.28, 11.0, 11.4, 11.7], "optB88-vdW": [-0.4, 0.26, 11.3, 11.6, 11.9], "RPBE": [-0.39, 0.07, 13.0, 13.1, 13.1], "bonds_at_the_saddle": "C–H 1.54 Å", "log10_prefactor": 13.9}, {"step": "cyclo[CCCHCHCH]* → CCHCHCHC*", "rev-vdW-DF2": [0.38, 1.5, -1.7, 1.1, 3.0], "r²SCAN+rVV10": [1.6, -2.7, 0.2, 2.3], "optB88-vdW": [0.31, 1.4, -0.6, 2.0, 3.8], "RPBE": [0.23, 1.25, 1.0, 3.3, 4.9], "bonds_at_the_saddle": "C–C 1.97 Å", "log10_prefactor": 14.3}, {"step": "CCHCHCHC* → CHCHCHC* + C*", "rev-vdW-DF2": [-0.29, 1.02, 2.1, 4.0, 5.4], "r²SCAN+rVV10": [-0.24, 1.11, 1.2, 3.2, 4.7], "optB88-vdW": [-0.28, 0.94, 3.0, 4.7, 6.0], "RPBE": [0.06, 1.01, 2.2, 4.1, 5.4], "bonds_at_the_saddle": "C–C 2.16 Å", "log10_prefactor": 13.0}, {"step": "CHCHCHC* → CCHCHC* + H*", "rev-vdW-DF2": [0.05, 0.71, 7.0, 8.0, 8.8], "r²SCAN+rVV10": [-0.16, 0.75, 6.5, 7.7, 8.5], "optB88-vdW": [0.01, 0.76, 6.4, 7.5, 8.4], "RPBE": [-0.06, 0.76, 6.4, 7.6, 8.4], "bonds_at_the_saddle": "C–H 1.63 Å", "log10_prefactor": 14.3}, {"step": "CCHCHC* → CHCHC* + C*", "rev-vdW-DF2": [-0.46, 1.37, -1.1, 1.4, 3.2], "r²SCAN+rVV10": [-0.46, 1.48, -2.2, 0.5, 2.4], "optB88-vdW": [-0.51, 1.33, -0.6, 1.8, 3.5], "RPBE": [-0.29, 1.39, -1.3, 1.2, 3.0], "bonds_at_the_saddle": "C–C 2.14 Å", "log10_prefactor": 13.5}, {"step": "CHCHC* → CHCC* + H*", "rev-vdW-DF2": [0.44, 1.53, -1.4, 1.2, 3.0], "r²SCAN+rVV10": [0.39, 1.6, -2.2, 0.5, 2.4], "optB88-vdW": [0.44, 1.59, -2.0, 0.7, 2.6], "RPBE": [0.52, 1.63, -2.5, 0.3, 2.2], "bonds_at_the_saddle": "C–H 1.34 Å", "log10_prefactor": 14.6}, {"step": "TiCl* → Ti* + Cl*", "rev-vdW-DF2": [0.67, 1.21, -0.9, 1.4, 2.9], "r²SCAN+rVV10": [0.66, 1.35, -2.4, 0.1, 1.9], "optB88-vdW": [0.74, 1.2, -0.8, 1.4, 3.0], "RPBE": [0.89, 1.53, -4.3, -1.5, 0.5], "bonds_at_the_saddle": "Ti–Cl 2.95 Å", "log10_prefactor": 12.0}, {"step": "Cl* + Si* → SiCl*", "times": "3/2", "rev-vdW-DF2": [0.18, 0.89, 3.2, 4.9, 6.0], "r²SCAN+rVV10": [0.22, 1.03, 1.7, 3.6, 4.9], "optB88-vdW": [0.23, 0.97, 2.3, 4.1, 5.4], "RPBE": [-0.05, 0.72, 5.0, 6.3, 7.2], "bonds_at_the_saddle": "Si–Cl 2.57 Å", "log10_prefactor": 12.7}, {"step": "SiCl* + Cl* → SiCl2*", "times": "3/2", "rev-vdW-DF2": [0.72, 1.12, 0.7, 2.8, 4.3], "r²SCAN+rVV10": [0.73, 1.32, -1.5, 1.0, 2.7], "optB88-vdW": [0.6, 1.06, 1.4, 3.3, 4.7], "RPBE": [0.56, 1.22, -0.4, 1.9, 3.5], "bonds_at_the_saddle": "Si–Cl 2.38 Å", "log10_prefactor": 12.6}, {"step": "SiCl2* → SiCl2(g)", "times": "3/2", "rev-vdW-DF2": [2.13, 2.13, -4.8, -1.1, 1.5], "r²SCAN+rVV10": [2.53, 2.53, -9.1, -4.6, -1.5], "optB88-vdW": [2.08, 2.08, -4.3, -0.7, 1.9], "RPBE": [1.49, 1.49, 2.0, 4.5, 6.3], "log10_prefactor": 17.6}, {"step": "2 C* → C2*", "times": "3/2", "rev-vdW-DF2": [0.84, 1.72, -5.1, -1.9, 0.3], "r²SCAN+rVV10": [0.97, 1.95, -7.5, -3.9, -1.4], "optB88-vdW": [0.97, 1.79, -5.8, -2.5, -0.2], "RPBE": [0.67, 1.69, -4.8, -1.6, 0.5], "bonds_at_the_saddle": "C–C 1.94 Å", "log10_prefactor": 13.2}, {"step": "2 H* → H2*", "times": "2", "note": "Its top is the highest of several saddles.", "rev-vdW-DF2": [0.77, 0.95, 3.6, 5.5, 6.8], "r²SCAN+rVV10": [0.99, 1.16, 1.5, 3.7, 5.3], "optB88-vdW": [0.72, 0.92, 4.0, 5.9, 7.1], "RPBE": [0.57, 0.84, 4.9, 6.5, 7.7], "bonds_at_the_saddle": "H–H 0.77 Å", "log10_prefactor": 13.9}, {"step": "H2* → H2(g)", "times": "2", "rev-vdW-DF2": [0.05, 0.05, 11.1, 11.0, 11.0], "r²SCAN+rVV10": [0.04, 0.04, 11.2, 11.1, 11.0], "optB88-vdW": [0.06, 0.06, 11.0, 10.9, 10.9], "RPBE": [-0.01, 0.0, 11.7, 11.5, 11.4], "log10_prefactor": 11.5}, {"step": "Ti* → Ti(s)", "reaction_energy_eV": {"rev-vdW-DF2": 0.47, "r²SCAN+rVV10": 0.6, "optB88-vdW": 0.43, "RPBE": 0.49}}, {"step": "1/2 Ti(s) + Si* → 1/2 TiSi2(s)", "times": "2", "reaction_energy_eV": {"rev-vdW-DF2": -0.81, "r²SCAN+rVV10": -0.82, "optB88-vdW": -0.71, "RPBE": -0.78}}]}, {"dose": "SiH4", "sum": "7/2 SiH4(g) → 7 H2(g) + 7/2 Si*", "steps": [{"step": "SiH4(g) → SiH4*", "times": "7/2", "rev-vdW-DF2": [-0.22, 0.0, 5.0, 4.8, 4.7], "r²SCAN+rVV10": [-0.21, 0.0, 4.9, 4.8, 4.7], "optB88-vdW": [-0.21, 0.0, 4.9, 4.7, 4.6], "RPBE": [-0.7, 0.1, 0.7]}, {"step": "SiH4* → SiH3* + H*", "times": "7/2", "rev-vdW-DF2": [-1.15, 0.08, 12.1, 12.1, 12.1], "r²SCAN+rVV10": [-1.35, 0.06, 12.3, 12.3, 12.3], "optB88-vdW": [-1.08, 0.15, 11.4, 11.5, 11.6], "RPBE": [-1.04, 0.13, 11.5, 11.7, 11.8], "bonds_at_the_saddle": "Si–H 1.80 Å", "log10_prefactor": 12.8}, {"step": "SiH3* → SiH2* + H*", "times": "7/2", "rev-vdW-DF2": [-0.03, 0.55, 7.9, 8.8, 9.4], "r²SCAN+rVV10": [-0.17, 0.63, 7.0, 8.1, 8.9], "optB88-vdW": [0.05, 0.58, 7.6, 8.6, 9.2], "RPBE": [0.04, 0.59, 7.4, 8.4, 9.1], "bonds_at_the_saddle": "Si–H 2.31 Å", "log10_prefactor": 13.6}, {"step": "SiH2* → SiH* + H*", "times": "7/2", "rev-vdW-DF2": [-0.49, 0.2, 11.7, 12.0, 12.3], "r²SCAN+rVV10": [-0.51, 0.33, 10.4, 10.9, 11.3], "optB88-vdW": [-0.42, 0.29, 10.8, 11.3, 11.6], "RPBE": [-0.53, 0.17, 12.0, 12.3, 12.5], "bonds_at_the_saddle": "Si–H 2.15 Å", "log10_prefactor": 13.8}, {"step": "SiH* → Si* + H*", "times": "7/2", "rev-vdW-DF2": [0.02, 0.42, 8.8, 9.5, 10.0], "r²SCAN+rVV10": [-0.03, 0.46, 8.4, 9.2, 9.7], "optB88-vdW": [-0.03, 0.39, 9.2, 9.8, 10.2], "RPBE": [0.08, 0.49, 8.1, 8.9, 9.5], "bonds_at_the_saddle": "Si–H 2.14 Å", "log10_prefactor": 13.2}, {"step": "2 H* → H2*", "times": "7", "values": "as above"}, {"step": "H2* → H2(g)", "times": "7", "values": "as above"}]}, {"dose": "H2", "sum": "CHCC* + 2 H2(g) + 3/2 C2* → 5/2 C2H2(g) + C*", "steps": [{"step": "CHCC* → C2* + CH*", "rev-vdW-DF2": [0.15, 1.49, -2.3, 0.4, 2.2], "r²SCAN+rVV10": [0.05, 1.68, -4.3, -1.3, 0.8], "optB88-vdW": [0.21, 1.51, -2.5, 0.2, 2.1], "RPBE": [0.09, 1.6, -3.4, -0.6, 1.4], "bonds_at_the_saddle": "C–C 2.12 Å", "log10_prefactor": 13.5}, {"step": "H2(g) → H2*", "times": "2", "rev-vdW-DF2": [-0.05, 0.0, 5.8, 5.7, 5.7], "r²SCAN+rVV10": [-0.04, 0.0, 5.8, 5.7, 5.7], "optB88-vdW": [-0.06, 0.0, 5.8, 5.7, 5.7], "RPBE": [0.01, 0.01, 5.8, 5.7, 5.7]}, {"step": "H2* → 2 H*", "times": "2", "note": "Its top is the highest of several saddles.", "rev-vdW-DF2": [-0.77, 0.18, 8.2, 8.5, 8.7], "r²SCAN+rVV10": [-0.99, 0.16, 8.4, 8.7, 8.9], "optB88-vdW": [-0.72, 0.2, 8.0, 8.4, 8.6], "RPBE": [-0.57, 0.27, 7.2, 7.7, 8.1], "bonds_at_the_saddle": "H–H 0.77 Å", "log10_prefactor": 10.1}, {"step": "CH* → C* + H*", "rev-vdW-DF2": [0.19, 1.5, -1.5, 1.1, 2.9], "r²SCAN+rVV10": [0.19, 1.67, -3.3, -0.5, 1.6], "optB88-vdW": [0.15, 1.51, -1.6, 1.0, 2.8], "RPBE": [0.3, 1.57, -2.3, 0.4, 2.3], "bonds_at_the_saddle": "C–H 1.61 Å", "log10_prefactor": 14.2}, {"step": "C2* + H* → CHC*", "times": "5/2", "rev-vdW-DF2": [-0.37, 0.89, 4.1, 5.8, 6.9], "r²SCAN+rVV10": [-0.26, 1.03, 2.7, 4.5, 5.9], "optB88-vdW": [-0.4, 0.88, 4.2, 5.8, 6.9], "RPBE": [-0.35, 0.99, 3.0, 4.9, 6.1], "bonds_at_the_saddle": "C–H 1.50 Å", "log10_prefactor": 13.6}, {"step": "CHC* + H* → C2H2*", "times": "5/2", "rev-vdW-DF2": [-0.1, 0.41, 8.8, 9.5, 10.0], "r²SCAN+rVV10": [-0.15, 0.45, 8.3, 9.1, 9.7], "optB88-vdW": [-0.12, 0.44, 8.4, 9.2, 9.7], "RPBE": [-0.25, 0.41, 8.7, 9.5, 10.0], "bonds_at_the_saddle": "C–H 1.56 Å", "log10_prefactor": 13.1}, {"step": "C2H2* → C2H2(g)", "times": "5/2", "rev-vdW-DF2": [2.42, 2.42, -7.8, -3.4, -0.4], "r²SCAN+rVV10": [2.62, 2.62, -9.9, -5.2, -1.9], "optB88-vdW": [2.34, 2.34, -6.9, -2.7, 0.2], "RPBE": [1.76, 1.76, -0.8, 2.3, 4.5], "log10_prefactor": 17.8}]}]}, "competing_reactions": {"fastest_steps_of_each_reactant_and_ligand": {"TiCpCl3*": [{"step": "TiCpCl3* → TiCpCl3(g)", "rev-vdW-DF2": [0.49, 0.49, 12.5, 13.1, 13.1], "r²SCAN+rVV10": [0.74, 0.74, 9.9, 11.1, 11.9], "optB88-vdW": [0.54, 0.54, 12.1, 12.9, 13.1], "RPBE": [-0.87, 0.0, 13.0, 13.1, 13.1], "log10_prefactor": 17.4}, {"step": "TiCpCl3* → TiCpCl2* + Cl*", "values": "as above"}, {"step": "TiCpCl3* + Si* → TiCpCl2* + SiCl*", "rev-vdW-DF2": [-1.77, 7.9, 8.6, 9.0], "r²SCAN+rVV10": [-1.63, 0.56, 5.4, 6.4, 7.2], "optB88-vdW": [-1.66, 0.33, 7.8, 8.5, 8.9], "RPBE": [-1.39, 0.46, 6.5, 7.3, 7.9], "bonds_at_the_saddle": "Ti–Cl 2.45 Å, Cl–Si 2.32 Å", "log10_prefactor": 11.4}], "SiH4*": [{"step": "SiH4* → SiH4(g)", "rev-vdW-DF2": [0.22, 0.22, 13.0, 13.1, 13.1], "r²SCAN+rVV10": [0.21, 0.21, 13.0, 13.1, 13.1], "optB88-vdW": [0.21, 0.21, 13.0, 13.1, 13.1], "RPBE": [0.0, 13.0, 13.1, 13.1], "log10_prefactor": 15.0}, {"step": "SiH4* → SiH3* + H*", "values": "as above"}, {"step": "SiH4* + Cl* → SiH3* + HCl*", "note": "Its top is the highest of several saddles.", "rev-vdW-DF2": [0.51, 0.98, 3.2, 4.9, 6.0], "r²SCAN+rVV10": [0.52, 1.01, 2.9, 4.6, 5.8], "optB88-vdW": [0.55, 1.08, 2.2, 4.0, 5.3], "RPBE": [0.27, 0.91, 4.0, 5.5, 6.5], "bonds_at_the_saddle": "Si–H 2.18 Å, H–Cl 1.64 Å", "log10_prefactor": 13.5}], "H2*": [{"step": "H2* → H2(g)", "values": "as above"}, {"step": "H2* → 2 H*", "values": "as above"}, {"step": "H2* + Cl* → HCl* + H*", "rev-vdW-DF2": [0.89, 1.4, -4.9, -2.3, -0.6], "r²SCAN+rVV10": [0.87, 1.47, -5.5, -2.9, -1.0], "optB88-vdW": [0.91, 1.44, -5.2, -2.6, -0.8], "RPBE": [0.74, 1.49, -5.7, -3.0, -1.2], "bonds_at_the_saddle": "H–H 0.86 Å, H–Cl 1.77 Å", "log10_prefactor": 10.0}], "(Cp)*": [{"step": "(Cp)* → cyclo[CCHCHCHCH]* + H*", "values": "as above"}, {"step": "(Cp)* → CHCHCHCHCH*", "rev-vdW-DF2": [-0.21, 0.87, 4.2, 5.6, 6.6], "r²SCAN+rVV10": [-0.2, 0.88, 4.1, 5.5, 6.5], "optB88-vdW": [-0.12, 0.97, 3.1, 4.7, 5.9], "RPBE": [0.16, 1.16, 1.1, 3.1, 4.4], "bonds_at_the_saddle": "C–C 2.21 Å", "log10_prefactor": 13.3}]}, "the_precursor_alone": {"about": "One dose and purge of the precursor on the clean face at 400 °C, in rev-vdW-DF2's simulation.", "gases_given_off_less_taken_up_per_nm2": {"H2(g)": 2.0, "TiCpCl3(g)": -0.86, "TiCl4(g)": 0.62, "TiCl3(g)": 0.034}, "left_on_each_nm2": {"Si*": 3.8, "C*": 3.5, "CHCC*": 0.19, "C2*": 0.088}, "one_of_its_routes": "1/4 TiSi2(s) + TiCpCl3(g) → 1/2 TiSi(s) + 3/4 TiCl4(g) + CHCC* + 2 H2(g) + 2 C*", "steps": [{"step": "TiCpCl3(g) → TiCpCl3*", "values": "as above"}, {"step": "TiCpCl3* → TiCpCl2* + Cl*", "values": "as above"}, {"step": "TiCpCl2* → TiCpCl* + Cl*", "values": "as above"}, {"step": "TiCpCl* → TiCl* + (Cp)*", "values": "as above"}, {"step": "(Cp)* → cyclo[CCHCHCHCH]* + H*", "values": "as above"}, {"step": "cyclo[CCHCHCHCH]* → cyclo[CCCHCHCH]* + H*", "values": "as above"}, {"step": "cyclo[CCCHCHCH]* → CCHCHCHC*", "values": "as above"}, {"step": "CCHCHCHC* → CHCHCHC* + C*", "values": "as above"}, {"step": "CHCHCHC* → CCHCHC* + H*", "values": "as above"}, {"step": "CCHCHC* → CHCHC* + C*", "values": "as above"}, {"step": "CHCHC* → CHCC* + H*", "values": "as above"}, {"step": "TiCl* → Ti* + Cl*", "times": "1/4", "values": "as above"}, {"step": "TiCl* + Cl* → TiCl2*", "times": "3/4", "rev-vdW-DF2": [0.61, 6.3, 7.5, 8.2], "r²SCAN+rVV10": [0.4, 0.54, 7.1, 8.1, 8.8], "optB88-vdW": [0.3, 0.57, 6.8, 7.8, 8.6], "RPBE": [0.35, 0.37, 8.9, 9.6, 10.1], "bonds_at_the_saddle": "Ti–Cl 3.16 Å", "log10_prefactor": 12.8}, {"step": "TiCl2* + Cl* → TiCl3*", "times": "3/4", "rev-vdW-DF2": [0.18, 0.63, 5.9, 7.1, 7.9], "r²SCAN+rVV10": [0.18, 0.71, 5.0, 6.3, 7.3], "optB88-vdW": [0.02, 0.45, 7.8, 8.6, 9.2], "RPBE": [0.4, 0.49, 7.4, 8.3, 9.0], "bonds_at_the_saddle": "Ti–Cl 3.35 Å", "log10_prefactor": 12.6}, {"step": "TiCl3* + Cl* → TiCl4*", "times": "3/4", "rev-vdW-DF2": [1.39, 1.39, -0.5, 2.0, 3.7], "r²SCAN+rVV10": [1.55, 1.55, -1.8, 0.9, 2.8], "optB88-vdW": [1.29, 1.31, -0.1, 2.3, 4.0], "RPBE": [0.34, 0.88, 4.5, 6.1, 7.2], "bonds_at_the_saddle": "Ti–Cl 2.37 Å", "log10_prefactor": 14.3}, {"step": "TiCl4* → TiCl4(g)", "times": "3/4", "rev-vdW-DF2": [0.44, 0.44, 11.6, 12.2, 12.6], "r²SCAN+rVV10": [0.45, 0.45, 11.5, 12.1, 12.5], "optB88-vdW": [0.56, 0.56, 10.3, 11.2, 11.7], "RPBE": [-0.24, 0.0, 13.0, 13.1, 13.1], "log10_prefactor": 16.1}, {"step": "2 H* → H2*", "times": "2", "values": "as above"}, {"step": "H2* → H2(g)", "times": "2", "values": "as above"}, {"step": "Ti* → Ti(s)", "times": "1/4", "values": "as above"}, {"step": "TiSi2(s) → TiSi(s) + Si*", "times": "1/2", "reaction_energy_eV": {"rev-vdW-DF2": 0.1, "r²SCAN+rVV10": 0.0, "optB88-vdW": -0.03, "RPBE": 0.07}}, {"step": "1/2 Ti(s) + Si* → 1/2 TiSi2(s)", "times": "1/2", "values": "as above"}]}, "by_thermodynamics": {"about": "Each reactant's most favourable overall reaction by itself or with the film, whatever its rate, among the calculated solids and this network's gases, by rev-vdW-DF2's free energy at 300 °C.", "TiCpCl3": {"reaction": "19/12 TiSi2(s) + TiCpCl3(g) → 19/6 SiC(s) + 11/6 TiC(s) + 3/4 TiCl4(g) + 5/2 H2(g)", "electronic energy, and free energy at 200, 300 and 400 °C with each gas at 1 bar, in eV": {"rev-vdW-DF2": [-2.31, -3.86, -4.05, -4.25], "r²SCAN+rVV10": [-2.66, -4.21, -4.41, -4.6], "optB88-vdW": [-2.83, -4.38, -4.57, -4.77], "RPBE": [-0.76, -2.31, -2.51, -2.7]}, "agreement": "The functionals agree on the sign at 300 °C, where they differ by up to 2.06 eV, or 53% of its mean size."}, "SiH4": {"reaction": "SiH4(g) → Si(s) + 2 H2(g)", "electronic energy, and free energy at 200, 300 and 400 °C with each gas at 1 bar, in eV": {"rev-vdW-DF2": [-0.24, -0.74, -0.84, -0.94], "r²SCAN+rVV10": [-0.18, -0.69, -0.78, -0.88], "optB88-vdW": [-0.2, -0.7, -0.8, -0.9], "RPBE": [0.0, -0.51, -0.6, -0.7]}, "agreement": "The functionals agree on the sign at 300 °C, where they differ by up to 0.24 eV, or 32% of its mean size."}, "H2": "none"}, "decomposition_in_the_gas": {"method": "Single points in Gaussian bases in our DFT code, on PBE0-D3(BJ) structures, for the single steps that a search with the learned potential OrbMol-v2 found likeliest. Saddles have transition-state theory's rates, and bonds that break without one a ceiling, from rejoining at every collision. The rates are for 10 Pa of the vapour in 100 Pa of N2, and are forward ones alone, so less is lost where the products rejoin. Surfaces, chains and routes of several steps aren't counted, and can be far faster. Against 5 measured rates of silanes' and aluminium alkyls' eliminations at high pressure, the rates were off by a mean factor of 18.1 in ωB97M-V, 19.8 in PBE0-D3(BJ) and 86.0 in r²SCAN-D4. As free-energy barriers, in ωB97M-V, 8 differences between them of over 0.2 eV (0.68 on average) were 29% off, and 100% had the right sign. So ωB97M-V missed our pass mark (tenfold, with differences under 50% off and 85% right in sign). No transition metal's rate was checked, nor the slowing at low pressure. These rates aren't in the simulation.", "TiCpCl3": {"fastest_at_400_°C": "TiCpCl3 → TiCl3 + Cp", "doubts": ["Some of these results are doubtful; see the notes after them."], "log10 of a ceiling on the calculated channels' forward rate per second at 200, 300 and 400 °C": {"ωB97M-V": [-12.3, -6.8, -3.0], "PBE0-D3(BJ)": [-13.6, -7.9, -3.9], "r²SCAN-D4": [-15.0, -9.1, -4.9], "ωB97M(2)": [-17.0, -10.7, -6.3], "CCSD(T)": [-16.8, -10.5, -6.1]}, "notes_on_the_results": {"doubts": ["ωB97M-V's energy of TiCpCl3 → TiCl3 + Cp is 40 kJ/mol below CCSD(T)'s 346 (both electronic), so the main value is unsure."]}}, "SiH4": {"fastest_at_400_°C": "SiH4 → SiH2 + H2", "doubts": ["This molecule is one of the check's. At 837 °C and high pressure, ωB97M-V's rate for single molecules is 7.4 times too slow."], "log10 of the calculated channels' forward rate per second at 200, 300 and 400 °C": {"ωB97M-V": [-13.9, -9.4, -6.3], "PBE0-D3(BJ)": [-14.8, -10.2, -6.9], "r²SCAN-D4": [-15.2, -10.5, -7.2], "ωB97M(2)": [-14.9, -10.2, -7.0], "CCSD(T)": [-14.4, -9.8, -6.7]}}, "H2": {"fastest_at_400_°C": "H2 → 2 H", "log10 of a ceiling on the calculated channels' forward rate per second at 200, 300 and 400 °C": {"ωB97M-V": [-39.8, -31.6, -25.8], "PBE0-D3(BJ)": [-38.0, -30.1, -24.5], "r²SCAN-D4": [-39.4, -31.3, -25.6], "ωB97M(2)": [-39.8, -31.6, -25.8], "CCSD(T)": [-40.2, -31.9, -26.1]}}}}, "simulated_growth": {"about": "Simulated every 25 °C. Growth is the metal's atoms a nm² in the last cycle, and counts from 0.15. It's unlimited, as in chemical vapour deposition, if it's over 30 or if a dose of the precursor by itself still deposits over a quarter as much after 200 to 1,900 s of it, on the shared steps, which lack any traps or routes that this cycle's add. That deposit may then still be changing, by tenfold or more. What one reactant deposits otherwise is named at about that share, and etching is a net loss of the metal. Such rates assume an endless supply of gas. Self-limited growth needn't be saturated, since the cycle may clear the residues that stop a reactant by itself. A window is where growth is self-limited, the metal's share of the deposit is within 9 at.% of the film's, the precursor doesn't go on depositing with its residues, and no foreign solid is named. One is named only if it's favoured at the end of every dose (in unlimited growth, of the precursor's), among the elements and the incomplete set of compounds, nearly all binary, that were calculated. The face also has to hold over one atom a nm² of each of its foreign elements, even if only in whole ligands, so a solid may be favoured within a window too. Of several, the one that gains most for each of its atoms is named, though another may be more stable. All four functionals put every checked deposition from a halide, a carbonyl or RuO4 too far uphill, by about half of its enthalpy's mean size, so a lack of growth, or etching, may be false even where they agree.", "doubt": "The precursor's carbon has no sink in the model's main runs, so any that stays shuts the face, and limits the growth by assumption. A lack of deposition by the precursor alone, or a window's upper end, is therefore no sign that it's stable. In the other limit, if its carbon can also become graphite with no barrier, which may be too easy, the precursor alone first goes on depositing at 475 °C in rev-vdW-DF2. Only bare C atoms and chains become graphite, so any other fragments can jam the face, and delay that by over 100 K. ", "rev-vdW-DF2": {"outcomes": {"50 to 500 °C": "no growth of TiSi2, with solid SiC favoured", "525 to 650 °C": "self-limited growth, with solid SiC favoured"}, "°C": [100, 150, 200, 250, 300, 350, 400], "Ti in a cycle": [0, 0, 0, 0, 0, 0.018, 0.065], "Si in a cycle": [0, 0, 0, 0, 0.0078, 0.036, 0.13], "Ti from the precursor alone, with no sink for its carbon": [0, 0, -0.0054, 0.022, 0, 0, 0], "Ti from the precursor alone, if its residues can form solids, and its carbon graphite, with no barrier": [0, 0, -0.0058, 0.018, 0.06, 0.091, 0.098], "still_changing_in_the_last_cycle": "225 °C", "C left in broken ligands by its first dose": [0, 0, 0, 0.028, 0.6, 4.9, 4.3], "at_400_°C_where_the_cycles_give_no_growth": {"left_on_each_nm2": {"Si*": 15, "C*": 3.7}, "most_limiting_step": "TiCpCl3* → TiCpCl2* + Cl*, in the dose and purge of TiCpCl3. Its barrier on the bare face is 0.15 eV. Made ten times faster both ways, it raises the growth a few cycles later from 0.065 to 0.21, the most of 24 tried that pile up no residue. Over the last 20 of 200 more cycles the mean growth is 0.21 with that haste, and 0.065 without."}}, "r²SCAN+rVV10": {"outcomes": {"50 °C": "no growth of TiSi2", "75 to 650 °C": "no growth of TiSi2, with solid SiC favoured"}, "°C": [100, 150, 200, 250, 300, 350, 400], "Ti in a cycle": [0, 0, 0, 0.0052, 0, 0, 0.0069], "Si in a cycle": [0, 0, 0, 0.01, 0, 0.0051, 0.014], "Ti from the precursor alone, with no sink for its carbon": [0, 0, 0, 0, 0.0087, 0, 0], "Ti from the precursor alone, if its residues can form solids, and its carbon graphite, with no barrier": [0, 0, 0, -0.0056, 0.013, 0.18, 0.3], "C left in broken ligands by its first dose": [0, 0, 0, 0.049, 0.43, 5.3, 6.0], "at_400_°C_where_the_cycles_give_no_growth": {"left_on_each_nm2": {"Si*": 15, "C*": 3.7}}}, "optB88-vdW": {"outcomes": {"50 to 575 °C": "no growth of TiSi2, with solid SiC favoured", "600 to 650 °C": "self-limited growth, with solid SiC favoured"}, "°C": [100, 150, 200, 250, 300, 350, 400], "Ti in a cycle": [0, 0, 0, 0, 0, 0.0059, 0.013], "Si in a cycle": [0, 0, 0, 0, 0, 0.012, 0.026], "Ti from the precursor alone, with no sink for its carbon": [0, 0, 0, 0.022, 0, 0, 0], "Ti from the precursor alone, if its residues can form solids, and its carbon graphite, with no barrier": [0, 0, 0, 0.015, 0.18, 0.31, 0.3], "still_changing_in_the_last_cycle": "225 °C", "C left in broken ligands by its first dose": [0, 0, 0, 0.067, 2.2, 5.4, 4.5], "at_400_°C_where_the_cycles_give_no_growth": {"left_on_each_nm2": {"Si*": 15, "C*": 3.7}, "most_limiting_step": "SiCl* + Cl* → SiCl2*, in the dose and purge of TiCpCl3. Its barrier on the bare face is 1.06 eV. Made ten times faster both ways, it raises the growth a few cycles later from 0.013 to 0.047, the most of 26 tried that pile up no residue. Over the last 20 of 200 more cycles the mean growth is 0.047 with that haste, and 0.013 without."}}, "RPBE": {"outcomes": {"50 to 650 °C": "no growth of TiSi2"}, "°C": [100, 150, 200, 250, 300, 350, 400], "Ti in a cycle": [0, 0, 0, 0, 0, 0, 0], "Si in a cycle": [0, 0, 0, 0, 0.017, 0, 0], "Ti from the precursor alone, with no sink for its carbon": [0, 0, 0, 0, 0, 0, 0], "Ti from the precursor alone, if its residues can form solids, and its carbon graphite, with no barrier": [0, 0, 0, 0, 0, 0, 0], "still_changing_in_the_last_cycle": "325 °C", "C left in broken ligands by its first dose": [0, 0, 0, 0, 0, 0, 0], "at_400_°C_where_the_cycles_give_no_growth": {"left_on_each_nm2": {"Si*": 9.9}, "most_limiting_step": "TiCpCl3* → TiCpCl2* + Cl*, in the dose and purge of TiCpCl3. Its barrier on the bare face is 0.19 eV. Made ten times faster both ways, it raises the growth a few cycles later from 1.2e-08 to 3.8e-08, the most of 25 tried that pile up no residue. Over the last 20 of 200 more cycles the mean growth is 1.1e-07 with that haste, and 1.2e-08 without."}}, "rev-vdW-DF2, if every adsorbate crowds every other": {"50 to 100 °C": "no growth of TiSi2, with solid SiC favoured", "125 to 650 °C": "no growth of TiSi2"}, "rev-vdW-DF2, if a metal atom can join or leave the film with one halogen, as at a kink": {"50 to 500 °C": "no growth of TiSi2, with solid SiC favoured", "525 to 650 °C": "self-limited growth, with solid SiC favoured"}}, "one_simulated_cycle": {"about": "Cycle 6 of rev-vdW-DF2's simulation at 525 °C, on each nm². Only the largest amounts are given.", "doses": [{"dose": "TiCpCl3", "gases_given_off_less_taken_up": {"H2(g)": 0.35, "SiCl2(g)": 0.22, "TiCpCl3(g)": -0.16}, "left_after_its_purge": {"Si*": 14, "C*": 3.4, "C2*": 0.42, "CHCC*": 0.09}, "change_in_solids": {"TiSi2(s)": 0.15}}, {"dose": "SiH4", "gases_given_off_less_taken_up": {"H2(g)": 1.1, "SiH4(g)": -0.53}, "left_after_its_purge": {"Si*": 15, "C*": 3.4, "C2*": 0.44, "CHCC*": 0.08}, "change_in_solids": {}}, {"dose": "H2", "gases_given_off_less_taken_up": {"H2(g)": -0.42, "C2H2(g)": 0.33, "C2H4(g)": 0.063}, "left_after_its_purge": {"Si*": 15, "C*": 3.7}, "change_in_solids": {}}]}, "simulated_window_up_to_400_°C": {"rev-vdW-DF2": "none", "r²SCAN+rVV10": "none", "optB88-vdW": "none", "RPBE": "none", "agreement": "No functional has one.", "rev-vdW-DF2, if every adsorbate crowds every other": "none", "rev-vdW-DF2, if a metal atom can join or leave the film with one halogen, as at a kink": "none"}}